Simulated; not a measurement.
{"film": "amorphous CaMgSi₂O₆", "guest": "Pd", "charge": "0", "method": "Plane-wave PAW DFT in our DFT code, at Γ, in fixed periodic cells with one added atom of the guest. Many starts were proposed by a learned potential, and r²SCAN found every structure here, with a cutoff of 330 eV, coarse grids and a held total spin. Energies are single points at those structures, with a free spin and the program's search for lower electronic states, in r²SCAN, r²SCAN+rVV10 and PBEsol at 570 eV, and in HSE06 and DD-PBE0 at 510 eV. (The cutoffs are smooth, and the program's warnings quote their upper ends, 10% higher.) Another method may prefer another site, spin or path than r²SCAN's. DD-PBE0 is PBE0 with 1/ε∞ of exact exchange, here 0.38. A full shell with a wide gap was tested for a magnetic state only in r²SCAN. There is no spin–orbit coupling, and no thermal or zero-point term. A cell's highest filled and lowest empty Kohn–Sham levels are given where they lie at the guest, shifted for its images, which can put them outside the gap.", "cells": "The film is modelled by 6 periodic cells, with no surface, which were chosen from 8 for a low energy, a wide gap and few dangling bonds. First the learned potential PET-MAD-S 1.6 quenched them from the melt at a median rate of about 70 K/ps, with springs to keep hot anions from pairing. r²SCAN, in an earlier build of our DFT code, then aged each by keeping whichever of over 100 local disturbances lowered it, and r²SCAN+rVV10 relaxed it to zero stress. This record uses 2 of them.", "check_against_measurements": "This film and charge haven't been checked. In the method's main check, which it missed, singly charged ions' barriers in SiO₂ and As₂Se₃ were about a quarter too low. Six looser comparisons were from 56% too low to 31% too high, and four disputed or doubtful measurements were missed by factors of 2 to 9.", "known_errors": "Cells' barriers scatter by a median 21% of their mean. A missed chain leaves a barrier too high, and a missed site too low. Searched twice as hard from another seed, 11 barriers under 2.8 eV moved by a mean of 7% (37% at worst). Higher ones are usually too high: 11 moved by a mean of 12% (39% at worst), mostly downwards. The RPA, at r²SCAN's structures, differed from 113 full shells' barriers by a mean of 4%, and VASP's r²SCAN from 14 barriers by 1%. In cells four times as large, 9 barriers at charge +1 moved by a mean of 1.4%, and 3 other saddles weren't found again. Real films have rarer and deeper traps, and other defects, than a few small cells do.", "film_alone": {"atoms_in_a_cell": {"Ca": 11, "Mg": 11, "O": 66, "Si": 22}, "density_g_per_cm3": 2.88, "r²SCAN_permittivity_at_Γ_as_a_median_of_three_cells": {"static": 7.91, "optical": 2.63}, "gap_at_Γ_eV": {"r²SCAN": 4.8, "r²SCAN+rVV10": 4.7, "PBEsol": 4.13, "HSE06": 5.9, "DD-PBE0": 7.95}}, "definitions": "A cell's barrier is the highest top on the lowest chain of hops found that takes the guest from its lowest site to a site at least 10 Å away, and counts from the lowest site. The search, in r²SCAN, pulled the guest from the low sites in many directions, ran elastic bands between some of them, converged the saddles that mattered, and relaxed to both sides of each. The other methods were run only at the first site and r²SCAN's one or two highest tops, so they can miss their own highest. It's that atom's own barrier, with no field and no other defect. The charge is the whole cell's, and the barrier has no correction for its images. The film's strain energy is that of its atoms as they stand, with the guest taken away, over the untouched film. Its lasting change compares the last site with the first, each emptied and relaxed. Two of the film's atoms count as bonded up to 0.33 Å over their covalent radii's sum, unless both are Si, Ge, B or P and they share two or more N, O or C neighbours. A bond is listed as broken or made only if their distance also changes by over 0.5 Å, and a metal's contacts with metals, Si or Ge aren't listed.", "this_charge's_mean_energy_over_the_stablest_at_mid-gap_eV": {"r²SCAN": 0.0, "HSE06": 0.4}, "methods_spread_percent_of_r²SCAN's": 5, "methods_agree_on_the_cells'_order": true, "rates": {"about": "log₁₀ of the rate a second of such a move, from each method's mean barrier, with an assumed prefactor of 10¹³ a second, no field, and the film and the charge unchanged. An error of 0.2 eV is 1.5 powers of ten at 400 °C.", "100 °C": {"r²SCAN": -7.5, "r²SCAN+rVV10": -7.5, "PBEsol": -6.4, "HSE06": -7.0, "DD-PBE0": -6.9, "r²SCAN's_slowest_and_fastest_cells": [-10.0, -5.1]}, "400 °C": {"r²SCAN": 1.6, "r²SCAN+rVV10": 1.6, "PBEsol": 2.2, "HSE06": 1.9, "DD-PBE0": 2.0, "r²SCAN's_slowest_and_fastest_cells": [0.3, 3.0]}}, "by_cell": {"cell 1": {"search": "219 pulls and 5 bands met 82 sites and 13 converged saddles, in 4,869 force calls, of which the last 3,735 gained little or nothing.", "r²SCAN": {"first_site": {"film's_bonds_changed": {"broken": {"Ca–O": 2, "Mg–O": 1}, "made": {"Ca–O": 1}}, "neighbours_Å": "O 2.05, O 2.08, Ca 2.91, Ca 3.14", "guest's_Bader_charge_e": -0.13, "cell's_moment_μB": 0, "highest_filled_level": {"over_the_film's_valence_edge_eV": 2.01, "share_on_the_guest": 0.75}, "film's_strain_energy_eV": 0.55, "atoms_within_3.6_Å_of_the_guest_xyz": "O -0.58 1.95 -0.22; O 0.16 -2.05 0.32; Mg -0.15 2.05 1.73; Si -1.48 -2.37 0.20; Ca 0.32 -1.24 2.61; Si -1.80 1.98 -1.25; O 1.58 0.07 -2.56; O -2.04 0.70 -2.24; O -2.29 -1.60 1.39; Ca 0.06 -2.00 -2.42; O -1.97 -2.20 -1.32; O 3.39 -0.11 -0.44; O 1.06 0.93 3.13; Si 2.89 -0.70 -1.83"}, "highest_top": {"distance_from_the_lowest_site_Å": 7.7, "film's_bonds_changed_since_then": {"broken": {"Ca–O": 2}}, "neighbours_Å": "O 2.16, O 2.26, O 2.42, Ca 2.76, Ca 2.77, Mg 2.77, Ca 2.82", "guest's_Bader_charge_e": -0.0, "cell's_moment_μB": 0, "highest_filled_level": {"over_the_film's_valence_edge_eV": 1.95, "share_on_the_guest": 0.81}, "film's_strain_energy_eV": 0.65, "atoms_within_3.6_Å_of_the_guest_xyz": "O 0.97 1.87 0.49; O -2.13 -0.71 0.23; O 1.37 -1.27 -1.53; O -0.70 -1.20 2.27; Ca 0.51 0.86 2.57; Ca 2.34 0.84 -1.24; Mg -0.04 -0.51 -2.73; Ca -1.52 2.37 -0.10; O -1.86 0.04 -2.24; Si -2.40 -1.15 -1.31; Si -2.23 -1.17 1.82; O 2.71 -0.52 1.67; O -1.46 2.05 2.36; O -1.61 -2.56 -1.67"}, "hops": [{"top_eV": 0.38, "neighbours_at_the_top_Å": "O 2.15, O 2.38, O 2.54, Ca 2.96, Ca 3.23", "next_site_eV": 0.2, "neighbours_there_Å": "O 2.12, O 2.23, Ca 3.01, Ca 3.12", "guest_moves_Å": 1.1, "film's_largest_move_Å": 0.7}, {"top_eV": 0.83, "neighbours_at_the_top_Å": "O 2.11, O 2.40, Ca 2.92", "next_site_eV": 0.67, "neighbours_there_Å": "O 2.04, O 2.10", "guest_moves_Å": 1.6, "film's_largest_move_Å": 0.4}, {"top_eV": 0.96, "neighbours_at_the_top_Å": "O 2.17, O 2.29, Ca 2.71", "next_site_eV": 0.37, "neighbours_there_Å": "O 2.15, O 2.16, Ca 3.06", "guest_moves_Å": 4.1, "film's_largest_move_Å": 0.5, "lesser_sites_passed": 2}, {"top_eV": 1.34, "neighbours_at_the_top_Å": "O 2.16, O 2.26, O 2.42, Ca 2.76, Ca 2.77, Mg 2.77, Ca 2.82", "next_site_eV": 0.94, "neighbours_there_Å": "O 2.08, O 2.19, Ca 2.71, Ca 2.82", "guest_moves_Å": 3.1, "film's_largest_move_Å": 1.3, "lesser_sites_passed": 2}, {"top_eV": 1.27, "neighbours_at_the_top_Å": "O 2.21, O 2.42, O 2.59, Ca 2.71, Ca 2.77, Mg 2.89", "next_site_eV": 1.12, "neighbours_there_Å": "O 2.08, O 2.14, Ca 2.78, Mg 3.21", "guest_moves_Å": 1.7, "film's_largest_move_Å": 1.2, "lesser_sites_passed": 1}], "film's_bonds_changed_at_the_end": {"broken": {"Ca–O": 3}, "made": {"Ca–O": 2}}, "lasting_change_in_the_film_eV": -0.05}}, "cell 2": {"search": "219 pulls and 6 bands met 84 sites and 28 converged saddles, in 6,938 force calls, of which the last 3,820 gained little or nothing.", "r²SCAN": {"lowest_site": {"film's_bonds_changed": {"broken": {"Mg–O": 1, "Si–O": 2}, "made": {"Mg–O": 1}}, "neighbours_Å": "O 2.01, O 2.10, Si 2.20, Mg 3.08, Ca 3.75", "guest's_Bader_charge_e": -0.16, "cell's_moment_μB": 0, "highest_filled_level": {"over_the_film's_valence_edge_eV": 0.55, "share_on_the_guest": 0.67}, "lowest_empty_level": {"over_the_film's_valence_edge_eV": 4.4, "share_on_the_guest": 0.31}, "film's_strain_energy_eV": 3.32, "atoms_within_3.6_Å_of_the_guest_xyz": "O 0.37 -1.23 1.55; O -0.06 1.74 -1.17; Si 0.32 1.79 1.23; O -0.12 -2.63 -0.66; Mg -2.60 -0.51 1.57; Si 1.93 -1.45 1.92; O 1.59 2.58 0.76; O -1.07 2.72 1.23; Si -1.40 2.08 -1.96; O 0.54 1.39 2.82; O -2.62 1.83 -0.85; O 2.49 -1.26 -1.90; Mg -0.52 -3.07 1.32; O -3.24 -0.97 -0.32; Mg 1.94 -2.71 -0.81; O 3.01 -0.24 1.65; Mg 1.60 2.81 -1.24; O 3.02 1.31 -1.30; O 1.32 0.74 -3.22"}, "highest_top": {"distance_from_the_lowest_site_Å": 9.2, "film's_bonds_changed_since_then": {"broken": {"Ca–O": 5, "Mg–O": 1}, "made": {"Ca–O": 4, "Mg–O": 1, "Si–O": 2}}, "neighbours_Å": "O 2.14, O 2.47, O 2.50, Ca 2.53, Si 2.61, Si 2.81", "guest's_Bader_charge_e": -0.03, "cell's_moment_μB": 0, "highest_filled_level": {"over_the_film's_valence_edge_eV": 2.04, "share_on_the_guest": 0.74}, "film's_strain_energy_eV": 1.45, "atoms_within_3.6_Å_of_the_guest_xyz": "O -1.37 1.65 0.04; O 2.07 -1.35 -0.03; O -0.27 -2.22 -1.11; Ca 0.81 -0.90 2.23; Si 1.25 -1.87 -1.33; Si -0.31 2.69 -0.60; Si 0.32 0.63 -2.72; O 0.51 2.02 -1.89; O 1.42 -0.58 -2.45; O -1.22 0.17 -2.70; O -0.66 0.76 2.90; Mg -2.37 1.43 1.67; O 0.84 3.22 0.39; O -2.79 -1.58 1.46"}, "hops": [{"top_eV": 1.02, "top_is": "the highest point of a pull or a band, as no saddle converged", "neighbours_at_the_top_Å": "O 2.15, O 2.16, Si 2.35, O 2.63, Ca 3.21", "next_site_eV": 0.21, "neighbours_there_Å": "O 2.10, O 2.17, O 2.50, Mg 2.51, Mg 2.81", "guest_moves_Å": 1.3, "film's_largest_move_Å": 1.5, "lesser_sites_passed": 1}, {"top_eV": 1.61, "neighbours_at_the_top_Å": "O 2.43, O 2.43, Si 2.44, O 2.57, Si 2.58, O 2.59, Ca 2.65, Si 2.65", "next_site_eV": 0.34, "neighbours_there_Å": "O 2.10, O 2.15, Mg 2.80", "guest_moves_Å": 5.2, "film's_largest_move_Å": 0.4}, {"top_eV": 0.88, "neighbours_at_the_top_Å": "O 2.19, O 2.57, O 2.61, Ca 2.74, Si 2.81", "next_site_eV": 0.5, "neighbours_there_Å": "O 2.05, O 2.15, O 2.59, Ca 2.66", "guest_moves_Å": 2.1, "film's_largest_move_Å": 0.7, "lesser_sites_passed": 1}, {"top_eV": 1.15, "neighbours_at_the_top_Å": "O 2.13, Ca 2.63, O 2.64, Si 2.64, Ca 2.77, Ca 2.84", "next_site_eV": 0.79, "neighbours_there_Å": "O 2.09, O 2.18, Ca 2.66, Ca 2.72, Ca 2.85", "guest_moves_Å": 1.8, "film's_largest_move_Å": 0.6}, {"top_eV": 1.7, "neighbours_at_the_top_Å": "O 2.14, O 2.47, O 2.50, Ca 2.53, Si 2.61, Si 2.81", "next_site_eV": 1.0, "neighbours_there_Å": "O 2.07, O 2.10, Ca 2.78, Si 2.78", "guest_moves_Å": 2.6, "film's_largest_move_Å": 1.6, "lesser_sites_passed": 1}, {"top_eV": 1.66, "neighbours_at_the_top_Å": "O 2.14, O 2.23, O 2.60, Ca 2.78", "next_site_eV": 1.23, "neighbours_there_Å": "O 2.02, O 2.02, Si 2.33, Ca 3.09", "guest_moves_Å": 1.8, "film's_largest_move_Å": 0.5}], "film's_bonds_changed_at_the_end": {"broken": {"Ca–O": 5, "Mg–O": 2}, "made": {"Ca–O": 6, "Mg–O": 4, "Si–O": 2}}, "lasting_change_in_the_film_eV": -1.01}}}, "run_times": ["further relaxations at one charge, in r²SCAN at the searches' cutoff, in our DFT code, 2 runs (111 atoms): 76 to 85 s each on one H100.", "a stretch of the search for hops, in r²SCAN at the searches' cutoff, in our DFT code, 4 runs (111 atoms): 604 to 1,305 s each on one H100.", "relaxations of the film with the guest taken out, in r²SCAN at the searches' cutoff, in our DFT code, 3 runs (110 atoms): 129 to 459 s each on 4 vCPUs (AMD EPYC 9755).", "single points in r²SCAN, with the search for lower states, in our DFT code, 9 runs (110 to 111 atoms): 66 to 882 s each on 8 vCPUs (AMD EPYC 9755).", "bands that could complete a lower chain, in r²SCAN at the searches' cutoff, in our DFT code (111 atoms): 30 s on one H100.", "single points in r²SCAN, then r²SCAN+rVV10, then PBEsol, with the search for lower states, in our DFT code, 6 runs (111 atoms): 220 to 490 s each on 8 vCPUs (AMD EPYC 9755).", "single points in HSE06, then DD-PBE0, with the search for lower states, in our DFT code, 6 runs (111 atoms): 30 to 72 s each on one H100."]}